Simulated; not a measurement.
{"formula": "Rb2BeGeCl6", "space_group": "R3m", "property": "relaxed structure and formation energy", "method": {"name": "r²SCAN+rVV10", "program": "dft"}, "notes": ["The hull is built from a list of measured and predicted phases of these elements, in the same method. Most of those were relaxed by a learned potential and then loosely by DFT, which in a few left the potential's cell as it was.", "A label such as Rb1 counts that element's sites, in the structure's order.", "The formation energy is relative to bcc Rb, hcp Be, diamond Ge and Cl₂ molecules.", "Our list of phases has no other structure of this formula, so none was compared.", "The gap of a halide in r²SCAN+rVV10 is typically 25 to 35% too narrow, by our tests."], "values": {"formation_energy_eV_per_atom": -1.735, "energy_above_hull_meV_per_atom": 55, "cohesive_energy_eV_per_atom": 3.48, "band_gap_eV": 3.88, "gap_is_direct": false, "least_direct_gap_eV": 4.04, "density_g_per_cm3": 2.71, "volume_Å3_per_atom": 28.49, "magnetic_order": "none", "dimensions_of_bonding": 3, "is_polar": true, "nearest_neighbours_Å": {"Be–Cl": 1.92, "Ge–Cl": 2.35, "Rb–Cl": 3.44}, "neighbours": {"Rb1": "12 Cl (6 at 3.58, 3 at 3.62 and 3 at 4.13 Å) and 3 Be at 4.15 Å [RbCl₁₂ cuboctahedron]", "Rb2": "9 Cl (3 at 3.44 and 6 at 3.56 Å)", "Be": "3 Cl at 1.92 Å [BeCl₃ trigonal plane]", "Ge": "3 Cl at 2.35 Å [GeCl₃ trigonal pyramid]", "Cl1": "1 Ge at 2.35 Å and 4 Rb (2 at 3.56, 1 at 3.62 and 1 at 4.13 Å)", "Cl2": "1 Be at 1.92 Å and 3 Rb (1 at 3.44 and 2 at 3.58 Å)"}, "lowest_mixture_of_other_formulas": [{"formula": "RbBeCl3", "space_group": "C2/m", "share_of_atoms": 0.5, "formation_energy_eV_per_atom": -2.015, "structure_is_from": "OQMD"}, {"formula": "RbGeCl3", "space_group": "P2_1/m", "share_of_atoms": 0.5, "formation_energy_eV_per_atom": -1.565, "structure_is_from": "the Materials Project"}], "energy_above_that_mixture_meV_per_atom": 55}, "structure": {"cell": {"a": 7.07, "c": 19.747}, "sites": [["Rb", "3a", 0, 0, 0], ["Rb", "3a", 0, 0, 0.4952], ["Be", "3a", 0, 0, 0.7039], ["Ge", "3a", 0, 0, 0.2436], ["Cl", "9b", 0.1689, 0.8311, 0.8494], ["Cl", "9b", 0.1775, 0.8225, 0.3604]], "relaxed_in": "r²SCAN+rVV10", "before_relaxation": {"source": "a calculated one from the Alexandria database", "space_group": "R3", "cell": {"a": 7.295, "c": 23.197}, "sites": [["Rb", "3a", 0, 0, 0], ["Rb", "3a", 0, 0, 0.4994], ["Be", "3a", 0, 0, 0.2298], ["Ge", "3a", 0, 0, 0.7788], ["Cl", "9b", 0.0988, 0.7416, 0.3936], ["Cl", "9b", 0.1096, 0.3753, 0.894]]}}, "notes_on_the_results": {"notes": ["DFT reaches this structure both by itself and after a learned potential has taken the relaxation's first steps. No distortion of lower symmetry was looked for, except any that an order of spins or orbitals brings, so the crystal may be unstable against one.", "The crystal's relaxation began in space group R3 with 10 atoms in the primitive cell, and ended within 0.03 Å of the higher symmetry of space group R3m.", "No moments survive from a start with parallel spins.", "The band gap is indirect, from a point near k = (0.22, 0.28, 1.44) to the zone-boundary point k = (0, 0, 1.5). The least direct gap lies at the zone-boundary point k = (0, 0, 1.5). Here k is in the reciprocal axes of the conventional cell."], "on_the_method": {"known_error": "On compounds with a large volume per atom in our tests, it missed measured formation enthalpies by 0.06 eV per atom and volumes by 1.7% on average. Its competing phases and elements may have used any of our builds. Put on one zero, their energies agreed within 0.13 meV per atom in nine of ten, but about one magnetic run in fifty ended in another state."}}, "run_times": {"relaxation_and_ground_state": ["r²SCAN+rVV10 single point, 2 runs (10 atoms, spin-polarised): 21 s (25 k-points) and 26 s (50 k-points) on 4 vCPUs (Intel Xeon).", "r²SCAN+rVV10 relaxation, 3 runs (10 atoms): from 8 s (162 k-points, 2 steps) to 11 s (50 k-points, 9 steps) on 16 vCPUs, summing to 29 s.", "r²SCAN+rVV10 relaxation, 2 runs (10 atoms, 25 k-points): 9 s (2 steps) and 24 s (9 steps) on 4 vCPUs (Intel Xeon).", "r²SCAN+rVV10 single point with band energies, 2 runs (10 atoms, 50 k-points): 20 s (bands at 40 k-points) and 21 s (bands at 41 k-points) on 4 vCPUs (Intel Xeon).", "Together these used 16 vCPU-minutes."]}}